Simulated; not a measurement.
{"formula": "TlPb2InF8", "space_group": "P2/m", "property": "effective masses", "method": {"name": "r²SCAN without spin–orbit coupling or phonons, as the bare bands' conductivity masses, averaged over each edge's carriers at 300 K", "program": "The DFT code and BoltzTraP2 26.3.1"}, "notes": ["A carrier's mass is the harmonic mean over directions.", "The distance to the next band is the least at one k-point, among the states within 0.1 eV of the edge.", "Spin–orbit coupling on its heavy atoms can change the masses markedly.", "Coordinates of k are in the reciprocal axes of the conventional cell.", "The remaining notes are on the crystal's structure and ground state.", "Without spin–orbit coupling, the gap in r²SCAN of a halide of Tl or Pb is typically about 10% too narrow.", "With spin–orbit coupling a gap in r²SCAN is usually too narrow, so it needn't be nearer the real one than the gap without."], "caution": "Some of these results are doubtful; see the notes after them.", "values": {"electron_mass_mₑ": 0.97, "electron_masses_by_direction_mₑ": {"at 24° from the normal to the bc plane": 0.64, "at 10° from [10−1]": 1.1, "along b": 1.6}, "electron_density_of_states_mass_mₑ": 0.98, "effective_density_of_conduction_states_at_300_K_per_cm3": 2.4e+19, "conduction_bottom_at": "zone-boundary point k = (0, 0.5, 0.5)", "distance_to_the_next_conduction_band_eV": 0.87, "hole_mass_mₑ": 4.6, "hole_masses_by_direction_mₑ": {"at 3° from a": 1.7, "at 3° from the normal to the ab plane": 28, "along b": 44}, "hole_density_of_states_mass_mₑ": 7.2, "effective_density_of_valence_states_at_300_K_per_cm3": 4.8e+20, "valence_top_at": "zone-boundary point k = (0.5, 0.5, −0.5)", "distance_to_the_next_valence_band_eV": 0.72}, "structure": {"cell": {"a": 4.338, "b": 8.113, "c": 5.766, "beta": 97.55}, "sites": [["Tl", "1a", 0, 0, 0], ["Pb", "2l", 0.5, 0.2524, 0.5], ["In", "1b", 0, 0.5, 0], ["F", "2m", 0.4467, 0, 0.7172], ["F", "2n", 0.4349, 0.5, 0.2103], ["F", "4o", 0.0457, 0.3055, 0.7593]], "relaxed_in": "r²SCAN", "starting_structure": "a calculated one from the Alexandria database"}, "ground_state": {"method": "r²SCAN", "program": "dft", "energy_above_hull_meV_per_atom": 58, "magnetic_order": "none"}, "notes_on_the_results": {"on_the_method": {"known_error": "We have no test on bands as narrow as its holes', whose masses depend strongly on the functional, and whose real carriers often hop as small polarons."}}, "run_times": {"this_property": ["r²SCAN single point with band energies, 5 runs (12 atoms, 48 k-points): from 6 s (bands at 320 k-points) to 12 s (bands at 285 k-points) on 16 vCPUs, summing to 47 s.", "BoltzTraP2, band interpolation and Boltzmann transport (12 atoms, 2 bands, 598 irreducible k-points): 9 s on 4 vCPUs (AMD EPYC).", "Together these used 13 vCPU-minutes."]}}